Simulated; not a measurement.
{"formula": "LiRuF6", "space_group": "R-3", "property": "phonon spectrum", "method": {"name": "harmonic phonons by finite displacements in r²SCAN", "program": "The DFT code for the forces and phonopy 4.13 for the interpolation, with our own scripts for the force constants and sums", "known_error": "In our tests of r²SCAN on magnetic insulators, mostly with a U, the highest optical frequency at Γ, without any longitudinal shift, was typically 1% from the measured one and at worst 35% (17 crystals), and the entropy, which lacks the spins' part, up to 22% too low (4)."}, "notes": ["The force constants are from frozen waves at 8 distinct wavevectors, on a superlattice that is at least 10 Å across.", "Its magnetic state has less symmetry than its space group, as has any distortion that comes with it, which can split modes, and where it makes two kinds of one named point, the softer is listed.", "The LO–TO splitting is from Born charges and ε∞ found by perturbation theory with PBEsol+U, on the crystal as relaxed in PBEsol+U, with a U of 3.5 eV on Ru, so the longitudinal modes and the highest frequency are less sure than the rest.", "The optical frequencies at Γ are without the shift of the longitudinal modes.", "The sums over the modes are given whether or not the crystal survives to each temperature, and leave out anharmonicity, thermal expansion and the spins' part.", "An instability between the calculated wavevectors could be missed, as could a weak one to a uniform strain.", "The Debye temperature is that of a Debye spectrum with the same mean frequency, and can lie far from the usual one, which rests on the sound waves.", "The dispersion's lines are in the reciprocal axes of the conventional cell, and run from Γ up to the wave that doubles the primitive cell. A point with * is interpolated, which is least sure for the lowest branches, and can make a real mode imaginary. At ζ = 0 the longitudinal modes have their shift for that direction. The moments make some equivalent directions unlike. Each line is only one of those, and its indices don't say which.", "Wavevectors q are in the reciprocal axes of the conventional cell.", "The remaining notes are on the crystal's structure and ground state.", "r²SCAN can choose the wrong magnetic order, or give one to a crystal that really has none."], "caution": "The crystal's structure or ground state is in some doubt; see the notes after the results.", "values": {"has_imaginary_modes": false, "highest_frequency_cm-1": 724, "optical_frequencies_at_gamma_cm-1": [103, 103, 142, 206, 206, 227, 266, 267, 267, 273, 273, 276, 315, 316, 316, 575, 575, 631, 632, 641, 663], "highest_longitudinal_frequency_at_gamma_cm-1": 721, "frequencies_at_zone_boundary_cm-1": {"q = (0, 1/2, 1)": [66, 67, 98, 104, 114, 122, 204, 212, 226, 245, 248, 261, 261, 274, 278, 319, 325, 334, 575, 610, 648, 650, 658, 679], "q = (0, 0, 3/2)": [68, 68, 100, 100, 105, 129, 219, 219, 235, 251, 251, 255, 285, 285, 292, 313, 313, 399, 582, 583, 621, 621, 663, 724], "q = (1/2, 0, 1/2)": [70, 76, 91, 105, 106, 110, 206, 222, 229, 242, 253, 268, 279, 294, 301, 312, 316, 382, 582, 588, 621, 628, 663, 711]}, "dispersion_cm-1": {"(ζ, 0, 0)": {"ζ = 0": [0, 0, 0, 103, 103, 142, 206, 208, 227, 266, 267, 273, 273, 276, 286, 315, 316, 389, 575, 575, 631, 641, 663, 716], "ζ = 3/8*": [52, 65, 82, 101, 109, 120, 210, 215, 226, 247, 255, 270, 277, 283, 289, 317, 322, 373, 581, 585, 631, 635, 664, 706], "ζ = 3/4*": [62, 75, 92, 101, 107, 125, 210, 222, 229, 247, 254, 268, 268, 286, 293, 308, 331, 367, 579, 583, 624, 653, 661, 702], "ζ = 9/8*": [53, 67, 89, 102, 104, 131, 213, 218, 230, 251, 259, 261, 278, 282, 288, 313, 319, 385, 577, 585, 628, 633, 662, 716], "ζ = 3/2": [66, 67, 98, 104, 114, 122, 204, 212, 226, 245, 248, 261, 261, 274, 278, 319, 325, 334, 575, 610, 648, 650, 658, 679]}, "(ζ, ζ, 0)": {"ζ = 0": [0, 0, 0, 103, 103, 142, 206, 208, 227, 266, 267, 273, 273, 276, 286, 315, 316, 389, 575, 575, 631, 641, 663, 716], "ζ = 1/6*": [34, 55, 68, 100, 107, 127, 210, 214, 224, 252, 264, 267, 273, 279, 294, 312, 327, 377, 578, 583, 626, 641, 666, 708], "ζ = 1/4*": [56, 75, 91, 101, 109, 114, 211, 217, 218, 252, 260, 263, 272, 282, 294, 309, 332, 362, 582, 584, 625, 650, 665, 698], "ζ = 1/3*": [74, 82, 94, 104, 108, 111, 210, 214, 221, 251, 256, 263, 269, 278, 292, 310, 333, 345, 578, 589, 633, 657, 667, 683], "ζ = 1/2": [66, 67, 98, 104, 114, 122, 204, 212, 226, 245, 248, 261, 261, 274, 278, 319, 325, 334, 575, 610, 648, 650, 658, 679]}, "(0, 0, ζ)": {"ζ = 0": [0, 0, 0, 103, 103, 142, 206, 206, 229, 267, 267, 273, 273, 276, 287, 316, 316, 400, 575, 575, 631, 632, 663, 721], "ζ = 3/8*": [25, 25, 38, 102, 103, 140, 207, 208, 230, 265, 265, 273, 275, 275, 288, 315, 315, 400, 576, 576, 630, 630, 663, 722], "ζ = 3/4*": [47, 47, 71, 102, 102, 136, 212, 212, 232, 259, 260, 266, 280, 280, 290, 314, 314, 399, 578, 578, 627, 627, 663, 723], "ζ = 9/8*": [62, 62, 95, 101, 101, 131, 216, 217, 234, 254, 254, 259, 283, 283, 291, 313, 313, 399, 581, 581, 623, 623, 663, 724], "ζ = 3/2": [68, 68, 100, 100, 105, 129, 219, 219, 235, 251, 251, 255, 285, 285, 292, 313, 313, 399, 582, 583, 621, 621, 663, 724]}}, "density_of_states": {"bin_width_cm-1": 40, "percent_of_modes": [1, 7, 15, 2, 0, 12, 19, 10, 6, 2, 0, 0, 0, 0, 8, 4, 9, 4, 0]}, "mean_frequency_cm-1": 317, "mean_frequency_by_element_cm-1": {"Li": 313, "Ru": 290, "F": 323}, "debye_temperature_of_the_mean_frequency_K": 609, "widest_gap_cm-1": 174, "branch_groups": [{"branches": 6, "range_cm-1": [0, 142], "kinetic_energy_percent": {"F": 74, "Ru": 25}}, {"branches": 3, "range_cm-1": [204, 235], "kinetic_energy_percent": {"F": 96}}, {"branches": 6, "range_cm-1": [242, 301], "kinetic_energy_percent": {"F": 79, "Li": 12}}, {"branches": 3, "range_cm-1": [307, 400], "kinetic_energy_percent": {"Li": 68, "F": 28}}, {"branches": 2, "range_cm-1": [574, 610], "kinetic_energy_percent": {"F": 99}}, {"branches": 4, "range_cm-1": [621, 724], "kinetic_energy_percent": {"F": 78, "Ru": 21}}], "zero_point_energy_meV_per_atom": 59.0, "vibrational_free_energy_meV_per_atom": {"50 K": 59, "100 K": 56, "200 K": 45, "298 K": 25, "600 K": -74, "1000 K": -260}, "vibrational_entropy_J_per_K_mol_atoms": {"50 K": 2.1, "100 K": 6.7, "200 K": 15.7, "298 K": 23.1, "600 K": 38.4, "1000 K": 50.6}, "isochoric_heat_capacity_J_per_K_mol_atoms": {"50 K": 4.1, "100 K": 9.6, "200 K": 16.5, "298 K": 19.9, "600 K": 23.4, "1000 K": 24.4}, "isochoric_specific_heat_at_298_K_J_per_g_K": 0.719, "mean_on_site_force_constant_N_per_m": {"Li": 42, "Ru": 873, "F": 164}, "rms_displacement_along_one_axis_at_298_K_Å": {"Li": 0.143, "Ru": 0.105, "F": 0.139}, "rms_displacement_along_one_axis_at_0_K_Å": {"Li": 0.092, "Ru": 0.038, "F": 0.067}, "rms_displacement_by_axis_at_298_K_Å": {"Li": {"c": 0.138, "perpendicular to c": 0.146}, "Ru": {"c": 0.098, "perpendicular to c": 0.108}, "F": {"c": 0.135, "perpendicular to c": 0.14}}}, "structure": {"cell": {"a": 5.026, "c": 13.505}, "sites": [["Li", "3a", 0, 0, 0], ["Ru", "3b", 0, 0, 0.5], ["F", "18f", 0.0141, 0.3831, 0.2467]], "relaxed_in": "r²SCAN", "starting_structure": "a calculated one from the Materials Project"}, "ground_state": {"method": "r²SCAN", "program": "dft", "energy_above_hull_meV_per_atom": 0, "magnetic_order": "antiferromagnetic"}, "notes_on_the_results": {"notes": ["The zone's boundary is listed only where a wave doubles the cell. The softest mode there has 49% of its kinetic energy on Ru and 48% on F, and moves the atoms mostly perpendicular to c.", "The forces are those of its calculated antiferromagnetic order at 0 K.", "The remaining notes are on the crystal's structure and ground state.", "Without a U, the gap in r²SCAN of a compound with moments on an open d shell can be several times too narrow.", "The ground state leaves out spin–orbit coupling, which is strong on Ru, and can change or remove the moments, and with them the order and any gap."]}, "run_times": {"this_property": ["r²SCAN single point, 29 runs (spin-polarised): from 13 s (16 atoms, 108 k-points) to 4.5 min (32 atoms, 54 k-points) on 4 vCPUs, summing to 31 min.", "r²SCAN single point, 85 runs (spin-polarised): from 7 s (16 atoms, 108 k-points) to 72 s (32 atoms, 54 k-points) on 16 vCPUs, summing to 25 min.", "r²SCAN single point, 10 runs (32 atoms, 54 k-points, spin-polarised): 3 s each on one H100 GPU, summing to 33 s.", "PBEsol+U single point (16 atoms, 54 k-points, spin-polarised): 8 s on 4 vCPUs (Intel Xeon 6975P-C).", "PBEsol+U single point (16 atoms, 192 k-points, spin-polarised): 8 s on 16 vCPUs (AMD EPYC).", "PBEsol+U relaxation (16 atoms, 54 k-points, spin-polarised, 7 steps): 23 s on 4 vCPUs (Intel Xeon 6975P-C).", "PBEsol+U single point with band energies (16 atoms, 192 k-points, bands at 134 k-points, spin-polarised): 53 s on 4 vCPUs (Intel Xeon 6975P-C).", "PBEsol+U single point with band energies (16 atoms, 192 k-points, bands at 14 k-points, spin-polarised): 12 s on 16 vCPUs (AMD EPYC).", "PBEsol+U DFPT permittivity and Born charges with their ground state (16 atoms, 72 k-points, 288-point k-mesh for the field's response in a reduced basis, spin-polarised): 2.6 min on 16 vCPUs (AMD EPYC).", "phonopy, phonon spectrum and thermal properties from given force constants (8 atoms): 5 s on 4 vCPUs (AMD EPYC).", "phonopy, phonon density of states from given force constants (8 atoms): 4 s on 4 vCPUs (AMD EPYC).", "phonopy, phonon dispersion from given force constants (8 atoms): 2 s on 4 vCPUs (AMD EPYC).", "Together these used 9.8 vCPU-hours and 33 s of an H100."]}}